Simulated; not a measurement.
{"formula": "MoSi", "space_group": "Cmcm", "property": "orbital make-up of the electronic states", "method": {"name": "r²SCAN, with Löwdin's projections of the states", "program": "our DFT code", "known_error": "In our tests on 61 crystals, our DFT code and VASP agreed within 0.05 eV on a centre and 1 point on a share nine times in ten, but another choice of orbitals often changes a share by 10 to 60% of itself, and typically moves a centre by 0.1 eV, or by 0.3 for an early metal's d and 0.7 for a metal's p."}, "notes": ["Our DFT code projects the states on free atoms' orbitals, made orthogonal by Löwdin's method, and our own script averages over energy, so counts and shares are approximate.", "A shell's centre is the mean energy of the middle 80% of its filled states, over all its element's atoms, and its marks are the means around their 10% and 90% points. Its count includes its share of the bonds, so a formally empty shell has one too.", "Energies are from the Fermi level, and states are counted down to −17 eV. A shell may have gaps between its marks, so its centre is a mean and needn't be a level. Weight in a distant band can pull a mark far out, and the centre too.", "Densities of states are of both spins, and are converged to about 5%, except beside narrow peaks and in dips. Those at the Fermi level are averaged over about 0.1 eV, so beside a steep edge they take in its tail.", "The rest of the states lies in shells that aren't named, such as most elements' outer s, or in no orbital, as between the atoms. Most metals' empty p shells aren't projected on, so their neighbours' counts and shares take in part of that weight."], "caution": "The crystal's structure or ground state is in some doubt; see the notes after the results.", "values": {"filled_shells": {"Mo 4d": {"electrons_per_atom": 5.6, "centre_eV": -2.58, "lower_mark_eV": -6.5, "upper_mark_eV": -0.4}, "Si 3p": {"electrons_per_atom": 2.6, "centre_eV": -4.28, "lower_mark_eV": -8.1, "upper_mark_eV": -1.6}}, "states_at_the_fermi_level_per_eV_per_atom": 0.41, "mean_states_per_eV_per_atom_in_ranges_from_the_fermi_level": {"−1.5 to 0 eV": 0.71, "−0.3 to 0 eV": 0.66, "0 to 0.3 eV": 0.35, "0 to 1.5 eV": 0.44}, "shares_at_the_fermi_level_percent": {"Mo 4d": 87, "Si 3p": 10, "the rest": 3}, "states_at_the_fermi_level_per_eV_per_atom_of_its_element": {"Mo 4d": 0.72, "Si 3p": 0.08}}, "structure": {"cell": {"a": 3.066, "b": 8.895, "c": 4.116}, "sites": [["Mo", "4c", 0, 0.1387, 0.25], ["Si", "4c", 0, 0.4145, 0.25]], "relaxed_in": "r²SCAN", "starting_structure": "a calculated one from the Alexandria database"}, "ground_state": {"method": "r²SCAN", "program": "our DFT code", "energy_above_hull_meV_per_atom": 100, "magnetic_order": "none"}, "notes_on_the_results": {"notes": ["Within 1.5 eV of the Fermi level the density of states, per eV and atom and averaged over about 0.1 eV, is highest (0.97) at −0.35 eV. Within 1.5 eV of the Fermi level it is lowest (0.31) at +0.30 eV.", "The remaining notes are on the crystal's structure and ground state.", "Another structure of this formula, one from Alexandria in space group P4/nmm, lies 43 meV per atom below the crystal."]}, "run_times": {"this_property": ["Our DFT code, r²SCAN single point with density of states (4 atoms, 1,296 k-points, 8,464-point k-mesh for the density of states): 12 s on 16 vCPUs (AMD EPYC)."]}}